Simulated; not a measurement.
{"formula": "V3CrRh", "space_group": "C2/m", "property": "magnetic ground state among collinear orders", "method": {"name": "r²SCAN", "program": "dft", "known_error": "On metals of V to Ni other than oxides and halides in our tests, it told rightly whether a magnet has a net moment or is an antiferromagnet in 82 of 96, made strong magnets' net moments 14% too large on average, and gave moments to 13 of 22 that have no magnetic order. Its competing phases and elements may have used any of our builds. Put on one zero, their energies agreed within 0.13 meV per atom in nine of ten, but about one magnetic run in fifty ended in another state."}, "notes": ["The moments are spins alone, and a site's is that within a sphere whose radius is about 0.4 of its atom's shortest bond.", "A label such as V1 counts that element's sites, in the structure's order.", "Moments that are too large can reverse the polarisation's sign, as they do in iron.", "r²SCAN puts the magnetic metals Cr, Fe and Co too low in energy beside many of their compounds, so one that has been made can seem unstable, most of all where that element is among its competing phases.", "In our tests r²SCAN made most magnetic metals' net moments too large, a few by over half. A weak moment can be several times too large, and even a large one may not be real."], "caution": "Some of these results are doubtful; see the notes after them.", "values": {"magnetic_order": "ferrimagnetic", "kind_of_order_is_decided_in_this_method": false, "net_moment_μB_per_formula_unit": 0.6, "magnetisation_T": 0.11, "site_moments_μB": {"V1": -0.79, "V2": -0.86, "V3": 0.8, "Cr": 1.47, "Rh1": 0.21, "Rh2": -0.14}, "spin_polarisation_at_fermi_level_percent": -2, "list_of_orders": [{"order": "the ground state's order (spins opposed in all of the Cr–V2 pairs at 2.47 Å, all of the V1–V3 pairs at 2.51 Å, all of the V2–V3 pairs at 2.56 Å and all of the V1–V3 pairs at 2.56 Å)", "energy_meV_per_magnetic_atom": 0}, {"order": "spins opposed in all of the Cr–V2 pairs at 2.47 Å, all of the V1–V3 pairs at 2.51 Å, none of the V2–V3 pairs at 2.56 Å and all of the V1–V3 pairs at 2.56 Å (0.3 to 0.9 μB on V)", "energy_meV_per_magnetic_atom": 5.3}, {"order": "spins opposed in all of the Cr–V2 pairs at 2.47 Å (0.6 μB on only 2/3 of the V)", "energy_meV_per_magnetic_atom": 10.1}]}, "structure": {"cell": {"a": 12.551, "b": 4.13, "c": 5.289, "beta": 106.91}, "sites": [["V", "4i", 0.2042, 0, 0.3017], ["V", "4i", 0.3973, 0, 0.1067], ["V", "4i", 0.3997, 0, 0.6055], ["Cr", "4i", 0.2052, 0, 0.8047], ["Rh", "2a", 0, 0, 0], ["Rh", "2c", 0, 0, 0.5]], "relaxed_in": "r²SCAN", "starting_structure": "a calculated one from the Alexandria database"}, "ground_state": {"method": "r²SCAN", "program": "dft", "energy_above_hull_meV_per_atom": 133}, "notes_on_the_results": {"notes": ["By their coarse meshes of k-points, the list's energies can be several meV off.", "The polarisation is averaged over about 0.1 eV, and is negative since it favours the minority spin.", "The magnetic order is undecided, since the lowest states are too close to rank with confidence. One of them has opposed spins and no net moment, and the values are for another. Spins are opposed in all of the Cr–V2 pairs at 2.47 Å and in all of the Cr–V1 pairs at 2.50 Å.", "This is the lowest state found from 63 collinear starts. The list's distances and energies, per V or Cr atom, are from rougher runs with fewer k-points, on the structure relaxed from parallel spins. Some spins of a parallel start turned over by themselves, so there is no relaxed parallel state to compare with. The list leaves out further states, from +12.2 up."]}}